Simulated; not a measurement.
{"formula": "Sr3Ga4Sn2", "space_group": "C2/m", "property": "Mössbauer parameters", "of": {"nucleus": "119Sn"}, "method": {"name": "r²SCAN", "program": "dft", "known_error": "In our tests its isomer shifts missed 27 measured ones by 0.12 mm/s on average, and its splittings were typically a quarter off, and too large for tin(II)."}, "notes": ["The parameters are for atoms at rest. Velocities are for the γ ray of 23.87 keV. The splitting has the sign of eQVzz, for the excited level's tabulated quadrupole moment Q of −132 mb (Stone, IAEA, INDC(NDS)-0833, 2021).", "The isomer shift is against CaSnO₃ or SnO₂, from the density at the nucleus by a straight line that is fitted to the measured shifts of 27 sites. How well it ranks similar crystals hasn't been tested.", "Spin–orbit coupling is left out, which can move the gradients at and beside Sn. In our tests it moved some heavy elements' by next to nothing, and Bi's in Bi₂Se₃ by over half."], "values": {"sites": {"Sn": {"isomer_shift_mm_per_s": 1.8, "quadrupole_splitting_mm_per_s": 0.66, "Vzz_1e21_V_per_m2": -7.91, "asymmetry": 0.03, "Vzz_axis": "at 89° to its shortest bond (to Ga)"}}}, "structure": {"cell": {"a": 12.466, "b": 4.453, "c": 9.048, "beta": 96.97}, "sites": [["Sr", "2a", 0, 0, 0], ["Sr", "4i", 0.3328, 0, 0.3304], ["Ga", "4i", 0.0327, 0, 0.3772], ["Ga", "4i", 0.2607, 0, 0.9432], ["Sn", "4i", 0.382, 0, 0.7178]], "relaxed_in": "r²SCAN", "starting_structure": "a calculated one from the Alexandria database"}, "ground_state": {"method": "r²SCAN", "program": "dft", "energy_above_hull_meV_per_atom": 8, "magnetic_order": "none"}, "notes_on_the_results": {"notes": ["By Löwdin's projections, Sn's valence shell holds 1.18 s and 2.88 p electrons, of which the p orbital along the axis of Vzz holds 1.11 electrons, and the two across it 0.89 each on average. These counts move charge from anions to cations, so they compare only between sites with like neighbours, and to about 0.03 electron. In our tests such counts followed large changes of a gradient, but not always those of about 10%. In a few test crystals an s electron was worth about +3.6 mm/s of shift, and a p electron −0.4."]}, "run_times": {"this_property": ["r²SCAN single point with electric field gradients, 2 runs (9 atoms): 22 s (800 k-points) and 32 s (1,620 k-points) on 16 vCPUs (AMD EPYC).", "r²SCAN single point (9 atoms, 384 k-points): 17 s on 16 vCPUs (AMD EPYC).", "Together these used 19 vCPU-minutes."]}}